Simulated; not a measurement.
{"formula": "CaCN2", "space_group": "Pnma", "property": "effective masses", "method": {"name": "r²SCAN without spin–orbit coupling or phonons, as the bare bands' conductivity masses, averaged over each edge's carriers at 300 K", "program": "The DFT code and BoltzTraP2 26.3.1", "known_error": "In our tests against HSE06 with spin–orbit coupling, r²SCAN's mean masses were 8% off for the electrons of 12 semiconductors and 13% off for the holes of nine, which were mostly too light."}, "notes": ["A carrier's mass is the harmonic mean over directions.", "The distance to the next band is the least at one k-point, among the states within 0.1 eV of the edge.", "Values are capped at 50 mₑ. A heavier mass is only rough, and the interpolation's noise can make it far too light.", "Coordinates of k are in the reciprocal axes of the conventional cell.", "The remaining notes are on the crystal's structure and ground state.", "The gap in r²SCAN is typically 20 to 30% too narrow, by our tests."], "values": {"electron_mass_mₑ": 0.91, "electron_masses_by_direction_mₑ": {"along c": 0.7, "along b": 0.75, "along a": 1.8}, "electron_density_of_states_mass_mₑ": 1.7, "effective_density_of_conduction_states_at_300_K_per_cm3": 5.4e+19, "conduction_bottom_at": "Γ", "distance_to_the_next_conduction_band_eV": 0.0, "hole_mass_mₑ": 1.4, "hole_masses_by_direction_mₑ": {"along c": 0.93, "along b": 0.95, "along a": "over 50"}, "hole_density_of_states_mass_mₑ": 3.4, "effective_density_of_valence_states_at_300_K_per_cm3": 1.6e+20, "valence_top_at": "zone-boundary point k = (0, 0, 0.5)", "distance_to_the_next_valence_band_eV": 0.0}, "structure": {"cell": {"a": 11.816, "b": 3.678, "c": 5.167}, "sites": [["Ca", "4c", 0.1303, 0.25, 0.0939], ["C", "4c", 0.3782, 0.25, 0.0964], ["N", "4c", 0.3236, 0.25, 0.8936], ["N", "4c", 0.4288, 0.25, 0.3036]], "relaxed_in": "r²SCAN", "starting_structure": "a calculated one from the Alexandria database"}, "ground_state": {"method": "r²SCAN", "program": "dft", "energy_above_hull_meV_per_atom": 9, "magnetic_order": "none"}, "notes_on_the_results": {"notes": ["Holes, whose edge lies at the zone-boundary point k = (0, 0, 0.5): 0.93 mₑ along c, 0.95 along b and 1100 along a, with a harmonic mean of 1.41. Their density-of-states mass, with all bands and valleys, is 3.43 mₑ. Two bands meet at the edge.", "The remaining notes are on the crystal's structure and ground state.", "The crystal lies 9 meV per atom above another structure of this formula, a measured one (COD 1539973) in space group R-3m."]}, "run_times": {"this_property": ["r²SCAN single point with band energies (16 atoms, 36 k-points, bands at 56 k-points): 17 s on 4 vCPUs (AMD EPYC).", "r²SCAN single point with band energies, 5 runs (16 atoms, 36 k-points): from 10 s (bands at 83 k-points) to 27 s (bands at 320 k-points) on 16 vCPUs (AMD EPYC), summing to 90 s.", "BoltzTraP2, band interpolation and Boltzmann transport (16 atoms, 10 bands, 571 irreducible k-points): 31 s on 4 vCPUs (AMD EPYC).", "Together these used 27 vCPU-minutes."]}}